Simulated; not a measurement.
{"formula": "Pt2Cm2O7", "space_group": "Fd-3m", "property": "band gap", "method": {"name": "HSE06, without phonons or spin–orbit coupling, but for the values that name the coupling", "program": "dft", "known_error": "We have no test on such magnets, and in our tests on four magnetic dioxides of actinides HSE06 missed the measured gap by 0.3 eV on average."}, "notes": ["That is with the moments along c, and is only an estimate, since a magnet's band edges may be other states in the two methods.", "The remaining notes are on the crystal's structure and ground state.", "Nearly all the compounds of Cm from which the hull is built are copies of like elements' compounds, so a missing competing phase is likelier than usual.", "r²SCAN can choose the wrong magnetic order, or give one to a crystal that really has none."], "structure": {"origin_choice": 2, "cell": {"a": 10.387}, "sites": [["Pt", "16c", 0, 0, 0], ["Cm", "16d", 0.5, 0.5, 0.5], ["O", "8b", 0.375, 0.375, 0.375], ["O", "48f", 0.335, 0.125, 0.125]], "relaxed_in": "r²SCAN", "starting_structure": "a guess, made by putting other elements into another crystal's structure, with its cell estimated from like compounds, by learned potentials and a fit to DFT's volumes"}, "values": {"band_gap_eV": 2.5, "gap_type": "indirect", "valence_top_at": "X", "conduction_bottom_at": "Γ", "least_direct_gap_eV": 2.88, "least_direct_gap_at": "Γ", "band_gap_with_spin_orbit_eV": 2.24}, "ground_state": {"method": "r²SCAN", "program": "dft", "energy_above_hull_meV_per_atom": 0, "band_gap_eV": 1.19, "band_gap_with_spin_orbit_eV": 0.93, "magnetic_order": "antiferromagnetic"}, "notes_on_the_results": {"notes": ["The gap with spin–orbit coupling is HSE06's, less the 0.26 eV that the coupling takes from the gap in r²SCAN on this structure."]}, "run_times": {"this_property": ["HSE06 single point with band energies (22 atoms, 3×3×3 k-mesh, bands at 4 k-points, spin-polarised): 3.4 min on 16 vCPUs (Intel Xeon)."]}}